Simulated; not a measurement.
{"reaction": "HfCp2Cl2 + H2O → HfCpCl2(OH) + CpH", "what": "Exchange of Cp in dichlorobis(cyclopentadienyl)hafnium with H2O, in the gas", "ligands": {"Cp": "cyclopentadienyl", "OH": "hydroxo"}, "about": "Each species is calculated as one uncharged molecule in vacuum, in its lowest form found, whatever its form in a real solid, liquid or vapour. Molecules are chosen to fill series, and some have never been made.", "series": ["Exchange of Cp in MCp2Cl2 with H2O, in the gas", "Exchange of Cp in HfCp2Cl2 with a co-reactant, in the gas"], "method": {"program": "The DFT code, in Gaussian basis sets, with all electrons and scalar relativity (X2C).", "structures": "Shapes, conformers and spins were searched with the learned potential OrbMol-v2. The lowest few of each spin were then relaxed in PBE0-D3(BJ), which also gave the harmonic vibrations. That used x2c-TZVPPall on C and H, and the energies' basis on other atoms.", "energies": "Single points on those structures, each with a search for lower electronic states, in x2c-TZVPPall (quadruple zeta from K on) with added diffuse functions, and with no counterpoise correction. Open shells are unrestricted, and so is a singlet where that lowers it. Each species has the spin that is lowest in ωB97M-V, which is the main method. ωB97M(2) is a double hybrid.", "CCSD(T)": "On restricted Hartree–Fock orbitals, in x2c-TZVPPall, plus MP2's change on going to x2c-QZVPPall with added diffuse functions. Hf to Hg instead have cc-pwCVTZ-PP and cc-pwCVQZ-PP, with core potentials. The valence is correlated, with any shells just under it, and the rest is frozen. It isn't extrapolated to a complete basis.", "thermal_terms": "An ideal gas at 1 bar, of rigid rotors with PBE0-D3(BJ)'s unscaled harmonic vibrations. The entropy of modes under about 100 cm⁻¹ is damped by Grimme's formula. Only one conformer counts, so entropies and free energies of floppy molecules are rough. All the methods share these terms, and the spin–orbit shift.", "charges_and_bond_orders": "Intrinsic charges and spin populations come from the DFT code's own form of intrinsic atomic orbitals, and bond orders are Wiberg–Mayer indices in similar orbitals.", "spin_orbit_coupling": "Its shift is that of self-consistent two-component PBE0, in a triple-zeta basis with spin–orbit core potentials on heavy atoms. A light degenerate radical has its first-order lowering instead, and a free F, Cl or Br atom has its hydride's shift plus that lowering (an atom's from the DFT code's built-in PBE atom)."}, "check_against_measurements": "This reaction counts as unchecked, as the check had too few cases like it. On 30 measured exchange enthalpies (nearly all the mean, per ligand, of replacing all of a centre's halides, methyls or hydrides with HF or water), ωB97M-V is off by a mean of 5 kJ/mol (11%), and passes the marks that were set beforehand.", "check_of_the_search": "Of 139 random reactions that were searched again, with 2.5 times the effort and other random starts, 0 of 263 species and 2 of 32 saddles came out over 4 kJ/mol lower. The largest fall in a barrier was 41 kJ/mol (13%). The reaction enthalpies moved by a mean of 0.1 kJ/mol (0.04%). That leaves out 1 whose repeat hadn't ended.", "products_less_reactants": {"enthalpy_at_298_K_kJ_per_mol": {"ωB97M-V": 14.0, "PBE0-D3(BJ)": 14.7, "r²SCAN-D4": -0.2, "ωB97M(2)": 26.1, "CCSD(T)": 8.9}, "agreement": "The 5 values leave its sign open, as at least one is within 4 kJ/mol of zero. They span 26 kJ/mol, or 187% of ωB97M-V's.", "its_parts_kJ_per_mol": {"ωB97M-V electronic energy": 19.9, "spin–orbit shift": -0.3, "PBE0-D3(BJ) zero-point energy": -3.6, "heating to 298 K": -2.0}, "PBE0-D3(BJ)_entropy_at_298_K_J_per_mol_K": 59, "ωB97M-V_Gibbs_energy_at_1_bar_kJ_per_mol": {"298 K": -3, "500 K": -16, "700 K": -28}, "D3(BJ)_dispersion's_part_of_PBE0's_value_kJ_per_mol": 18.9}, "barrier": {"path": "One step, in the reactant's spin, in which one molecule of the co-reactant binds to the centre, and passes a hydrogen to the leaving ligand's donor atom. No other mechanism was searched, and one may be faster. Any complex of the two reactants isn't calculated here. Where a Lewis acid meets a base such as NH3 or H2O, the barrier from their complex can be higher by 100 kJ/mol or more.", "search": "It's the lowest found in 24 tries with the learned potential OrbMol-v2, refined in PBE0-D3(BJ). Only the potential's own saddle, which lies close by, was followed downhill to both sides.", "check_against_measurements": "This kind of step is unchecked, as the check had no such case. A check on 9 measured activation energies (of β-hydride elimination from alkyls of B, Al and Ga, and of the decay of SiH4, Si2H6 and GeH4) missed its marks, as only 5 gave a saddle in PBE0. With ωB97M-V added for such saddles, 9 of the same cases give one, and ωB97M-V is off by a mean of 10 kJ/mol (6.3%), and most on Si2H6, whose saddle lies under its products. Its changes between like molecules are 83% off, and too few are clear for a verdict.", "from_the_separate_reactants_to_the_saddle_without_tunnelling": {"enthalpy_at_298_K_kJ_per_mol": {"ωB97M-V": 83.8, "PBE0-D3(BJ)": 74.1, "r²SCAN-D4": 58.8, "ωB97M(2)": 93.7, "CCSD(T)": 87.4}, "agreement": "The 5 values agree on its sign. They span 35 kJ/mol, or 42% of ωB97M-V's.", "its_parts_kJ_per_mol": {"ωB97M-V electronic energy": 96.8, "spin–orbit shift": -0.1, "PBE0-D3(BJ) zero-point energy": -8.5, "heating to 298 K": -4.3}, "PBE0-D3(BJ)_entropy_at_298_K_J_per_mol_K": -146, "ωB97M-V_Gibbs_energy_at_1_bar_kJ_per_mol": {"298 K": 127, "500 K": 158, "700 K": 187}, "D3(BJ)_dispersion's_part_of_PBE0's_value_kJ_per_mol": -8.6}, "saddle_in_PBE0-D3(BJ)": {"imaginary_wavenumber_cm⁻¹": 1091, "breaking": [{"bond": "O–H", "length_Å": 1.301, "order": 0.35}, {"bond": "Hf–C", "length_Å": 3.718, "order": 0.04}], "forming": [{"bond": "C–H", "length_Å": 1.344, "order": 0.41}, {"bond": "Hf–O", "length_Å": 2.064, "order": 0.65}], "moving_hydrogen's_intrinsic_charge_e": 0.32, "centre's_intrinsic_charge_e": 1.36, "atoms_Å": "Hf 0.000 0.000 0.000; C -2.254 -0.655 -0.889; C -1.665 -1.825 -0.367; C -0.529 -2.134 -1.151; C -0.411 -1.149 -2.147; C -1.473 -0.228 -1.980; H -3.117 -0.148 -0.491; H -2.021 -2.386 0.482; H 0.155 -2.951 -0.981; H 0.377 -1.075 -2.880; H -1.633 0.663 -2.566; C 2.237 -1.369 2.635; C 1.046 -0.597 2.790; C -0.019 -1.359 2.317; C 0.474 -2.679 2.019; C 1.819 -2.700 2.249; H 3.186 -1.127 3.096; H 0.992 0.427 3.131; H -1.060 -1.075 2.399; H -0.122 -3.503 1.655; H 2.487 -3.530 2.068; Cl 0.959 1.779 -1.287; Cl -1.248 1.515 1.351; O 1.958 -0.636 0.140; H 2.290 -0.975 1.351; H 2.631 -0.099 -0.281"}}, "rates": {"method": "Transition-state theory for this one path, with no tunnelling or recrossing, for a free precursor molecule in 100 Pa of the co-reactant. It's capped where the step or its reverse would outrun the collisions of hard spheres 5 Å across. Where the two bind by over about 90 kJ/mol, most of the precursor can be held as their complex, and reacts more slowly than this. It's the forward rate alone, in the high-pressure limit, so a small molecule at a reactor's pressure can be far slower, and a surface far faster. The rates aren't checked against measurements, and an error of 10 kJ/mol changes one 8-fold at 300 °C. The methods share their entropies, whose error can be tenfold too, and isn't in the spread.", "200 °C": {"log10_of_the_rate_per_s": {"ωB97M-V": -7.0, "PBE0-D3(BJ)": -5.9, "r²SCAN-D4": -4.2, "ωB97M(2)": -8.1, "CCSD(T)": -7.4}, "spread_across_methods_in_powers_of_ten": 3.9, "in_ωB97M-V": {"set_by": "the saddle", "ΔH_kJ_per_mol": 85, "log10_of_the_prefactor_of_exp(−ΔH/RT)_per_s": 2.4}}, "300 °C": {"log10_of_the_rate_per_s": {"ωB97M-V": -5.3, "PBE0-D3(BJ)": -4.4, "r²SCAN-D4": -3.0, "ωB97M(2)": -6.2, "CCSD(T)": -5.6}, "spread_across_methods_in_powers_of_ten": 3.2, "in_ωB97M-V": {"set_by": "the saddle", "ΔH_kJ_per_mol": 85, "log10_of_the_prefactor_of_exp(−ΔH/RT)_per_s": 2.5}}, "400 °C": {"log10_of_the_rate_per_s": {"ωB97M-V": -4.1, "PBE0-D3(BJ)": -3.3, "r²SCAN-D4": -2.1, "ωB97M(2)": -4.9, "CCSD(T)": -4.4}, "spread_across_methods_in_powers_of_ten": 2.7, "in_ωB97M-V": {"set_by": "the saddle", "ΔH_kJ_per_mol": 87, "log10_of_the_prefactor_of_exp(−ΔH/RT)_per_s": 2.6}}}, "species": [{"species": "HfCp2Cl2", "name": "dichlorobis(cyclopentadienyl)hafnium", "formula": "C10H10Cl2Hf", "spin": "singlet", "starts_relaxed": {"by the learned potential": 32, "by DFT, until clearly higher": 1}, "in_PBE0-D3(BJ)": {"bonds_to_the_centre": [{"ligand": "Cp", "count": 2, "binds": "by 5 of its 5 possible donor atoms", "distances_Å": {"Hf–C": [2.48, 2.489, 2.502, 2.516, 2.519]}, "sum_of_those_bonds'_orders": 1.29, "ligand's_intrinsic_charge_e": -0.21}, {"ligand": "Cl", "count": 2, "distances_Å": {"Hf–Cl": 2.398}, "bond_order": 0.89, "relaxed_force_constant_N_per_m": 180, "ligand's_intrinsic_charge_e": -0.4}], "angles_degrees": {"Cl–Hf–Cl": [99], "Cl–Hf–Cp": [105, 106, 107], "Cp–Hf–Cp": [129]}, "centre's_charge_e": {"intrinsic": 1.22, "Bader": 2.26}, "dipole_moment_D": 4.44, "highest_filled_level_eV": -6.93, "orbital_gap_eV": 5.45, "zero_point_energy_kJ_per_mol": 452.5, "entropy_at_298_K_J_per_mol_K": 475, "strongest_harmonic_infrared_bands_[cm⁻¹,km/mol]": [[326, 41], [336, 34], [834, 283], [841, 58], [1042, 28]], "atoms_Å": "Hf 0.000 0.000 0.000; C -2.321 0.291 -0.889; C -2.117 -1.090 -0.726; C -1.111 -1.494 -1.638; C -0.727 -0.360 -2.385; C -1.455 0.743 -1.913; H -2.993 0.908 -0.315; H -2.633 -1.728 -0.026; H -0.726 -2.494 -1.762; H 0.038 -0.335 -3.143; H -1.348 1.764 -2.242; C 1.549 -0.573 1.898; C 0.324 -0.222 2.487; C -0.644 -1.168 2.089; C 0.004 -2.135 1.281; C 1.353 -1.761 1.155; H 2.470 -0.016 1.963; H 0.140 0.653 3.088; H -1.684 -1.169 2.377; H -0.457 -3.001 0.835; H 2.103 -2.269 0.570; Cl 2.063 0.312 -1.183; Cl -0.362 2.255 0.732"}}, {"species": "H2O", "name": "water", "formula": "H2O", "smiles": "O", "spin": "singlet"}, {"species": "HfCpCl2(OH)", "name": "dichloro(cyclopentadienyl)(hydroxo)hafnium", "formula": "C5H6Cl2HfO", "spin": "singlet", "starts_relaxed": {"by the learned potential": 32, "by DFT, until clearly higher": 2}, "in_PBE0-D3(BJ)": {"bonds_to_the_centre": [{"ligand": "Cp", "count": 1, "binds": "by 5 of its 5 possible donor atoms", "distances_Å": {"Hf–C": [2.48, 2.482, 2.485, 2.498, 2.499]}, "sum_of_those_bonds'_orders": 1.2, "ligand's_intrinsic_charge_e": -0.27}, {"ligand": "Cl", "count": 2, "distances_Å": {"Hf–Cl": 2.356}, "bond_order": 0.95, "relaxed_force_constant_N_per_m": 217, "ligand's_intrinsic_charge_e": -0.38}, {"ligand": "OH", "count": 1, "distances_Å": {"Hf–O": 1.9}, "bond_order": 1.1, "relaxed_force_constant_N_per_m": 372, "ligand's_intrinsic_charge_e": -0.32}], "angles_degrees": {"Cl–Hf–Cl": [106], "Cl–Hf–Cp": [113], "Cl–Hf–O": [104], "Cp–Hf–O": [115]}, "centre's_charge_e": {"intrinsic": 1.35, "Bader": 2.44}, "dipole_moment_D": 4.49, "highest_filled_level_eV": -7.69, "orbital_gap_eV": 6.51, "zero_point_energy_kJ_per_mol": 261.8, "entropy_at_298_K_J_per_mol_K": 449, "strongest_harmonic_infrared_bands_[cm⁻¹,km/mol]": [[356, 93], [371, 165], [698, 97], [836, 163], [4012, 224]], "atoms_Å": "Hf 0.000 0.000 0.000; C -0.555 0.945 -2.225; C 0.095 1.983 -1.517; C -0.725 2.351 -0.436; C -1.886 1.543 -0.471; C -1.786 0.686 -1.586; H -0.166 0.433 -3.093; H 1.069 2.386 -1.743; H -0.494 3.089 0.317; H -2.695 1.569 0.243; H -2.507 -0.061 -1.879; Cl -0.009 0.571 2.286; Cl 2.262 -0.341 -0.568; O -0.772 -1.735 -0.058; H -1.405 -2.379 -0.358"}}, {"species": "CpH", "name": "cyclopentadiene", "formula": "C5H6", "smiles": "C1=CCC=C1", "spin": "singlet"}], "run_times": ["search over shapes, conformers and spins, with the learned potential OrbMol-v2, 4 runs (3 to 23 atoms): 13 to 113 s each on 4 vCPUs (AMD EPYC, Intel Xeon).", "PBE0-D3(BJ) relaxations and vibrations, in the DFT code (23 atoms): 223 s on 16 vCPUs (AMD EPYC).", "single points in four functionals, with PBE0's charges and bond orders, in the DFT code, 2 runs (23 to 26 atoms): 106 to 117 s each on 16 vCPUs (AMD EPYC).", "PBE0-D3(BJ) relaxations and vibrations, in the DFT code, 2 runs (3 to 11 atoms): 7 to 23 s each on 4 vCPUs (AMD EPYC).", "single points in four functionals, with PBE0's charges and bond orders, in the DFT code, 2 runs (3 to 11 atoms): 13 to 40 s each on 4 vCPUs (AMD EPYC).", "PBE0-D3(BJ) relaxations and vibrations, in the DFT code (15 atoms): 285 s on 8 vCPUs (AMD EPYC).", "single points in four functionals, with PBE0's charges and bond orders, in the DFT code (15 atoms): 109 s on 8 vCPUs (AMD EPYC).", "PBE0 single points without and with spin–orbit coupling, in the DFT code, 2 runs (15 to 23 atoms): 10 to 17 s each on 8 vCPUs (AMD EPYC).", "CCSD(T) in a triple-zeta basis, and MP2 in a quadruple-zeta one, in the DFT code (23 atoms): 49 s on one H200.", "PBE0 single points without and with spin–orbit coupling, in the DFT code, 2 runs (3 to 11 atoms): 3 to 6 s each on 4 vCPUs (AMD EPYC).", "CCSD(T) in a triple-zeta basis, and MP2 in a quadruple-zeta one, in the DFT code (3 atoms): 3 s on 4 vCPUs (AMD EPYC).", "CCSD(T) in a triple-zeta basis, and MP2 in a quadruple-zeta one, in the DFT code (15 atoms): 204 s on 32 vCPUs (AMD EPYC).", "CCSD(T) in a triple-zeta basis, and MP2 in a quadruple-zeta one, in the DFT code (11 atoms): 24 s on 8 vCPUs (AMD EPYC).", "search for the saddle point, with the learned potential OrbMol-v2 (26 atoms): 806 s on 4 vCPUs (AMD EPYC).", "PBE0-D3(BJ) saddle search and vibrations, in the DFT code (26 atoms): 211 s on 16 vCPUs (AMD EPYC).", "PBE0 single points without and with spin–orbit coupling, in the DFT code (26 atoms): 15 s on 16 vCPUs (AMD EPYC).", "CCSD(T) in a triple-zeta basis, and MP2 in a quadruple-zeta one, in the DFT code (26 atoms): 83 s on one H100."]}